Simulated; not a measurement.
{"formula": "Rh2VGe", "space_group": "I4/mmm", "property": "orbital make-up of the electronic states", "method": {"name": "r²SCAN, with Löwdin's projections of the states", "program": "our DFT code", "known_error": "In our tests on 61 crystals, our DFT code and VASP agreed within 0.05 eV on a centre and 1 point on a share nine times in ten, but another choice of orbitals often changes a share by 10 to 60% of itself, and typically moves a centre by 0.1 eV, or by 0.3 for an early metal's d and 0.7 for a metal's p."}, "notes": ["Our DFT code projects the states on free atoms' orbitals, made orthogonal by Löwdin's method, and our own script averages over energy, so counts and shares are approximate.", "A shell's centre is the mean energy of the middle 80% of its filled states, over all its element's atoms, and its marks are the means around their 10% and 90% points. Its count includes its share of the bonds, so a formally empty shell has one too.", "Energies are from the Fermi level, and states are counted down to −12 eV, or −17 for V 3d, Ge 4s and Ge 4p. A shell may have gaps between its marks, so its centre is a mean and needn't be a level. Weight in a distant band can pull a mark far out, and the centre too.", "Densities of states are of both spins, and are converged to about 5%, except beside narrow peaks and in dips. Those at the Fermi level are averaged over about 0.1 eV, so beside a steep edge they take in its tail.", "The rest of the states lies in shells that aren't named, such as most elements' outer s, or in no orbital, as between the atoms. Most metals' empty p shells aren't projected on, so their neighbours' counts and shares take in part of that weight.", "The remaining notes are on the crystal's structure and ground state.", "r²SCAN can give a metal moments that are too large, or that the real one lacks, and can choose the wrong order."], "caution": "The crystal's structure or ground state is in some doubt; see the notes after the results.", "values": {"filled_shells": {"Rh 4d": {"electrons_per_atom": 8.3, "centre_eV": -3.19, "lower_mark_eV": -5.4, "upper_mark_eV": -1.3}, "V 3d": {"electrons_per_atom": 3.8, "centre_eV": -2.13, "lower_mark_eV": -5.1, "upper_mark_eV": -0.3}, "Ge 4s": {"electrons_per_atom": 1.4, "centre_eV": -9.91, "lower_mark_eV": -11.0, "upper_mark_eV": -4.0}, "Ge 4p": {"electrons_per_atom": 2.9, "centre_eV": -4.52, "lower_mark_eV": -6.4, "upper_mark_eV": -1.3}}, "states_at_the_fermi_level_per_eV_per_atom": 0.39, "mean_states_per_eV_per_atom_in_ranges_from_the_fermi_level": {"−1.5 to 0 eV": 0.68, "−0.3 to 0 eV": 0.62, "0 to 0.3 eV": 0.41, "0 to 1.5 eV": 0.8}, "shares_at_the_fermi_level_percent": {"V 3d": 55, "Rh 4d": 32, "Ge 4p": 7, "Ge 4s": 1, "the rest": 5}, "states_at_the_fermi_level_per_eV_per_atom_of_its_element": {"Rh 4d": 0.25, "V 3d": 0.87, "Ge 4s": 0.016, "Ge 4p": 0.12}}, "structure": {"cell": {"a": 3.917, "c": 7.125}, "sites": [["Rh", "4d", 0, 0.5, 0.25], ["V", "2a", 0, 0, 0], ["Ge", "2b", 0, 0, 0.5]], "relaxed_in": "r²SCAN", "starting_structure": "a calculated one from the Alexandria database"}, "ground_state": {"method": "r²SCAN", "program": "our DFT code", "energy_above_hull_meV_per_atom": 0, "magnetic_order": "ferromagnetic", "kind_of_order_is_decided_in_this_method": false}, "notes_on_the_results": {"notes": ["Within 1.5 eV of the Fermi level the density of states, per eV and atom and averaged over about 0.1 eV, is highest (1.17) at +0.90 eV. Within 1.5 eV of the Fermi level it is lowest (0.37) at +0.10 eV.", "The remaining notes are on the crystal's structure and ground state.", "The magnetic order is undecided, since an order that lay near or below parallel spins in rougher runs has no final run on this structure.", "A distortion to a lower symmetry shifts atoms by up to 0.10 Å, which is averaged out in the structure that is given."]}, "run_times": {"this_property": ["Our DFT code, r²SCAN single point with density of states (16 atoms, 7×7×7 k-mesh, 13×13×13 k-mesh for the density of states, spin-polarised): 2.7 min on 16 vCPUs (AMD EPYC)."]}}